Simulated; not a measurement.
{"formula": "Ag2Au8Si", "space_group": "Imm2", "property": "orbital make-up of the electronic states", "method": {"name": "r²SCAN, with Löwdin's projections of the states", "program": "our DFT code", "known_error": "In our tests on 61 crystals, our DFT code and VASP agreed within 0.05 eV on a centre and 1 point on a share nine times in ten, but another choice of orbitals often changes a share by 10 to 60% of itself, and typically moves a centre by 0.1 eV, or by 0.3 for an early metal's d and 0.7 for a metal's p."}, "notes": ["Our DFT code projects the states on free atoms' orbitals, made orthogonal by Löwdin's method, and our own script averages over energy, so counts and shares are approximate.", "A shell's centre is the mean energy of the middle 80% of its filled states, over all its element's atoms, and its marks are the means around their 10% and 90% points. Its count includes its share of the bonds, so a formally empty shell has one too.", "Energies are from the Fermi level, and states are counted down to −12 eV, or −17 for Si 3p. A shell may have gaps between its marks, so its centre is a mean and needn't be a level. Weight in a distant band can pull a mark far out, and the centre too.", "Densities of states are of both spins, and are converged to about 5%, except beside narrow peaks and in dips. Those at the Fermi level are averaged over about 0.1 eV, so beside a steep edge they take in its tail.", "These states are calculated without spin–orbit coupling, which would split Au 5d."], "caution": "Some of these results are doubtful; see the notes after them.", "values": {"filled_shells": {"Ag 4d": {"electrons_per_atom": 9.9, "centre_eV": -4.43, "lower_mark_eV": -6.1, "upper_mark_eV": -2.8}, "Au 5d": {"electrons_per_atom": 9.7, "centre_eV": -4.5, "lower_mark_eV": -6.4, "upper_mark_eV": -2.7}, "Si 3p": {"electrons_per_atom": 3.1, "centre_eV": -4.76, "lower_mark_eV": -7.7, "upper_mark_eV": -0.6}}, "states_at_the_fermi_level_per_eV_per_atom": 0.2, "mean_states_per_eV_per_atom_in_ranges_from_the_fermi_level": {"−1.5 to 0 eV": 0.31, "−0.3 to 0 eV": 0.21, "0 to 0.3 eV": 0.24, "0 to 1.5 eV": 0.26}, "shares_at_the_fermi_level_percent": {"Au 5d": 22, "Si 3p": 15, "Ag 4d": 3, "the rest": 60}, "states_at_the_fermi_level_per_eV_per_atom_of_its_element": {"Ag 4d": 0.032, "Au 5d": 0.061, "Si 3p": 0.33}}, "structure": {"cell": {"a": 5.999, "b": 13.581, "c": 4.788}, "sites": [["Ag", "4d", 0, 0.3121, 0], ["Au", "4c", 0.2602, 0, 0.4746], ["Au", "4d", 0, 0.1896, 0.4978], ["Au", "8e", 0.2355, 0.3711, 0.5007], ["Si", "2a", 0, 0, 0.8789]], "relaxed_in": "r²SCAN", "starting_structure": "a calculated one from the Alexandria database"}, "ground_state": {"method": "r²SCAN", "program": "our DFT code", "energy_above_hull_meV_per_atom": 37, "magnetic_order": "none"}, "notes_on_the_results": {"notes": ["Within 1.5 eV of the Fermi level the density of states, per eV and atom and averaged over about 0.1 eV, is highest (0.36) at −1.00 eV. Within 1.5 eV of the Fermi level it is lowest (0.20) at the Fermi level.", "The rest of the states lies in shells that aren't named, such as most elements' outer s, or in no orbital, as between the atoms. At the Fermi level it is so large that the named shells are a poor description. Most metals' empty p shells aren't projected on, so their neighbours' counts and shares take in part of that weight.", "The remaining notes are on the crystal's structure and ground state.", "The crystal's relaxation began in space group Cm with 11 atoms in the primitive cell, and ended within 0.03 Å of the higher symmetry of space group Imm2."]}, "run_times": {"this_property": ["Our DFT code, r²SCAN single point with density of states (11 atoms, 8×8×8 k-mesh, 15×15×15 k-mesh for the density of states): 3.0 min on 16 vCPUs (AMD EPYC)."]}}